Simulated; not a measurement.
{"formula": "Ca2CoF7", "space_group": "Pnma", "property": "electric field gradients and quadrupole couplings", "method": {"name": "r²SCAN+U (U = 2.3 eV on Co)", "program": "dft", "known_error": "In our tests on 74 crystals, none a known magnet or with a U, 83 quadrupole couplings lay typically 10% from the measured ones, but small ones can be far off, and in four salts with nearly degenerate d orbitals Fe's Mössbauer splittings were mostly 1.6 to 3 times too large."}, "notes": ["The gradients are for atoms at rest. Vzz is the tensor's principal value of largest size. A coupling is the size of eQVzz/h, for the isotope's tabulated quadrupole moment Q (Stone, IAEA, INDC(NDS)-0833, 2021). A site's number counts its element's sites in the structure's order.", "The gradients are those of the magnetic state, whose order, uneven filling of the orbitals or slight distortion can give a site a gradient or an asymmetry that the structure's symmetry forbids. Where it makes a site's atoms differ, the largest is given. An NQR line leaves out the hyperfine field of that order, which would split it.", "The remaining notes are on the crystal's structure and ground state.", "In our tests on five chlorides and bromides, the gap in r²SCAN with a U was up to 1.5 eV too narrow. We have tested no fluoride, whose gap may be several eV too narrow.", "r²SCAN+U can choose the wrong magnetic order, or give one to a crystal that really has none."], "caution": "The crystal's structure or ground state is in some doubt; see the notes after the results.", "structure": {"cell": {"a": 7.802, "b": 7.07, "c": 9.732}, "sites": [["Ca", "4c", 0.1228, 0.25, 0.2452], ["Ca", "4c", 0.3127, 0.25, 0.8958], ["Co", "4c", 0.3218, 0.25, 0.5569], ["F", "4c", 0.0462, 0.25, 0.0121], ["F", "4c", 0.1028, 0.25, 0.6263], ["F", "4c", 0.3779, 0.25, 0.1281], ["F", "8d", 0.1152, 0.5667, 0.1953], ["F", "8d", 0.2522, 0.0667, 0.4184]], "relaxed_in": "r²SCAN+U (U = 2.3 eV on Co)", "starting_structure": "a guess, made by putting other elements into another crystal's structure, and relaxing or resizing it with learned potentials"}, "values": {"sites": {"Ca1": {"Vzz_1e21_V_per_m2": 2.16, "asymmetry": 0.14, "isotope": "43Ca", "quadrupole_coupling_size_MHz": 2.13, "highest_NQR_line_MHz": 0.456}, "Ca2": {"Vzz_1e21_V_per_m2": 2.87, "asymmetry": 0.3, "isotope": "43Ca", "quadrupole_coupling_size_MHz": 2.83, "highest_NQR_line_MHz": 0.602}, "Co": {"Vzz_1e21_V_per_m2": 20.4, "asymmetry": 0.01, "Vzz_axis": "towards a neighbouring F", "isotope": "59Co", "quadrupole_coupling_size_MHz": 207, "highest_NQR_line_MHz": 44.4}, "F1": {"Vzz_1e21_V_per_m2": 7.79, "asymmetry": 0.53}, "F2": {"Vzz_1e21_V_per_m2": 8.57, "asymmetry": 0.18}, "F3": {"Vzz_1e21_V_per_m2": -2.34, "asymmetry": 0.71}, "F4": {"Vzz_1e21_V_per_m2": 7.46, "asymmetry": 0.27}, "F5": {"Vzz_1e21_V_per_m2": 6.55, "asymmetry": 0.1}}}, "ground_state": {"method": "r²SCAN+U", "program": "dft", "energy_above_hull_meV_per_atom": 16, "magnetic_order": "antiferromagnetic"}, "notes_on_the_results": {"notes": ["Among the atoms of Co, Vzz lies along 2 different directions.", "By Löwdin's projections, Co's d orbitals hold 6.69 electrons, and dxy + dx²−y² − (dxz + dyz)/2 − dz² is +0.78, with z along the axis of Vzz. These counts move charge from anions to cations, so they compare only between sites with like neighbours, and to about 0.03 electron. A positive imbalance makes Vzz more positive, but uneven p orbitals, which aren't counted, often outweigh it.", "The remaining notes are on the crystal's structure and ground state.", "The electrons with a U may settle in several states, and this is the lowest that a search found in this cell."]}, "run_times": {"this_property": ["r²SCAN+U single point with electric field gradients (40 atoms, 72 k-points, spin-polarised): 1.9 min on 16 vCPUs (AMD EPYC).", "r²SCAN+U single point (40 atoms, 72 k-points, spin-polarised): 3.5 min on 16 vCPUs (AMD EPYC).", "Together these used 87 vCPU-minutes."]}}